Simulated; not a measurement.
{"formula": "CoNi3Pt", "space_group": "P2_1/m", "property": "Bader charges", "method": {"name": "r²SCAN, with Bader's analysis of the density", "program": "our DFT code", "known_error": "In our tests on over 100 crystals, our DFT code's and VASP's mean charges of an element differed by 0.01 e in the median, and by about 0.3 e at most, in perchlorates, where our DFT code's match a calculation with all the electrons."}, "notes": ["Sites are numbered by element in the order of the structure's list, and are given only where an element's atoms differ by 0.05 e or more.", "A Bader charge is not an oxidation state: in a salt it's usually smaller, and in an alloy it also counts how the atoms share the space.", "Our own script averages the atoms' charges, and gives any maximum of the density on a bond between two like atoms of a non-metal or metalloid to those atoms.", "Electrons between the atoms, as in an electride, count as an atom's unless the density has a maximum there.", "The values leave out spin–orbit coupling.", "The remaining notes are on the crystal's structure and ground state.", "r²SCAN puts the magnetic metals Cr, Fe and Co too low in energy beside many of their compounds, so one that has been made can seem unstable, most of all where that element is among its competing phases.", "r²SCAN can give a metal moments that are too large, or that the real one lacks, and can choose the wrong order."], "values": {"mean_charges_e": {"Co": 0.28, "Ni": 0.1, "Pt": -0.57}, "charges_of_unlike_sites_e": {"Ni1": 0.18, "Ni2": 0.05, "Ni3": 0.06}, "mean_basin_volumes_Å3": {"Co": 10.6, "Ni": 10.5, "Pt": 16.2}}, "structure": {"cell": {"a": 4.431, "b": 4.157, "c": 6.676, "beta": 107.97}, "sites": [["Co", "2e", 0.1644, 0.25, 0.0146], ["Ni", "2e", 0.3749, 0.25, 0.3995], ["Ni", "2e", 0.5598, 0.25, 0.8159], ["Ni", "2e", 0.7519, 0.25, 0.1943], ["Pt", "2e", 0.9629, 0.25, 0.6153]], "relaxed_in": "r²SCAN", "starting_structure": "a calculated one from the Alexandria database"}, "ground_state": {"method": "r²SCAN", "program": "our DFT code", "energy_above_hull_meV_per_atom": 68, "magnetic_order": "ferromagnetic"}, "run_times": {"this_property": ["Our DFT code, r²SCAN single point with Bader charges (10 atoms, 756 k-points, spin-polarised): 79 s on 16 vCPUs (AMD EPYC)."]}}